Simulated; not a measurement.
{"material": "P6₃/mmc VP(10-10) on P6₃/mmc Lu(0001)", "family": "joints between two conductors", "design": {"substrate": "Lu", "film": "VP", "fit": 1}, "method": "One abrupt interface between two stoichiometric slabs in vacuum, at 0 K, with the film strained to the substrate. Indices are on the axes of each space group's standard setting. Each crystal was relaxed beforehand in r²SCAN+rVV10 in VASP. The learned potential PET-MAD ranked its faces and endings, and with D3 chose the arrangement, and but for magnetic metals and some other magnets set the film's thinning and inner displacements and each slab's far face, which DFT holds as they are. r²SCAN+rVV10 in our DFT code (PAW, 480 eV, dipole correction) relaxed up to 6 Å on each side of the interface, and the same atoms of each slab alone, for up to three pairs of endings. The values are those of the pair with the highest work of separation less the cost of its two cuts, which is the potential's less what the bare slabs gain in DFT.", "check_against_measurements": {"summary": "The works were compared with published values for 30 pairs. The 6 pairs of solid elements, whose values rest on estimated surface energies, were 0.27 J/m² off (root mean square), but the 24 of a metal on a carbide, nitride or boride, mostly measured as liquid drops and then raised by 28% (the median by which the solid metals' calculated surface energies exceed their liquids' measured surface tensions), were 1.3 J/m² too high on average, and their differences hardly beat predicting none (1.15 against 1.26 J/m²). The work functions of 41 faces, nearly all of elements, were 0.31 eV off, and 0.11 eV too low on average. Works between other compounds, and the distance, are unchecked. About a fifth of the library was added after this comparison: most of its magnets, ordered alloys and semimetals, every crystal of over 24 atoms, and those with Pr, Nd or a noble gas.", "properties": {"work of separation": {"bar": "missed, with an error in a change of 1.18 J/m², against a bar of 0.45 and 1.44 for predicting no change", "least_change_taken_as_resolved": "1.45 J/m²"}, "contact potential": {"bar": "missed, with an error in a change of 0.41 eV, against a bar of 0.30 and 0.82 for predicting no change", "least_change_taken_as_resolved": "0.45 eV"}}}, "known_limit": "Where our DFT code holds a lanthanide's 4f shell in the core, it uses pslibrary's PAW files with an added f projector. That projector was set by agreement with VASP, so a repeat in VASP isn't wholly independent.", "warnings": ["The 4f electrons of Lu are held in the core, as for a trivalent atom, by pslibrary's PAW files with an added f projector that was set by agreement with VASP.", "Nothing tests how far the two crystals would react in time, or whether this interface could be grown. Other faces, endings or oxygen contents can give very different values."], "substrate": {"formula": "Lu", "space_group": "P6_3/mmc", "lattice_lengths_A": [3.5, 3.5, 5.46], "face": "(0001)", "cells_in_the_ending": 1, "outer_planes_before_relaxing": "Lu, Lu at 2.7 Å", "bare_work_function_eV": 3.59}, "film": {"formula": "VP", "space_group": "P6_3/mmc", "lattice_lengths_A": [3.137, 3.137, 6.195], "face": "(10-10)", "cells_in_the_ending": 1, "outer_planes_before_relaxing": "P, V₂ at 0.9 Å, P at 1.8 Å, P at 2.7 Å", "on_the_relaxed_bare_face": "each element's outermost atom lies at a depth of 0.0 Å for P and 1.1 Å for V", "note": "The lattice lengths are the unstrained crystal's, and the bare levels the strained film's.", "bare_work_function_eV": 4.92}, "fit": "4 cells of VP(10-10) on 7 of Lu(0001), with [1-210] along [1-100], in 74.3 Å² and 115 atoms; the film is strained by −1.1% and −3.4% in the plane and +1.9% along its normal", "values": {"work_of_separation_J_per_m2": 3.1, "shortest_distance_across_A": 2.62, "contact_potential_eV": 1.33}, "standard_errors": {}, "definitions": {"work_of_separation_J_per_m2": "The energy to part the interface into two relaxed slabs, with the film still strained.", "shortest_distance_across_A": "The shortest distance between an atom of the substrate and one of the film.", "contact_potential_eV": "The film's work function less the substrate's, on the bare faces that join."}, "search": ["the learned potential PET-MAD, with D3's dispersion, relaxed 32 placings, and has a work of separation of 3.16 J/m² for this one", "Lu ends, before relaxing and in one cell of its face, in Lu, Lu at 2.7 Å", "VP ends, before relaxing and in one cell of its face, in P, V₂ at 0.9 Å, P at 1.8 Å, P at 2.7 Å"], "other_endings": [], "bonding": "shortest distance across 2.62 Å (P–Lu, the film's atom first); contacts within 1.17 times their covalent radii and 0.7 Å of both atoms' shortest: P–Lu 16.2 per nm² at 2.62–2.94 Å, V–Lu 10.8 per nm² at 2.95–3.29 Å", "structure": {"cell_A": [[0.0, 6.062, 0.0], [-12.249, -3.031, 0.0], [0.0, 0.0, 40.32]], "symbols": "Lu Lu Lu Lu Lu Lu Lu Lu Lu Lu Lu Lu Lu Lu Lu Lu Lu Lu Lu Lu Lu Lu Lu Lu Lu Lu Lu Lu Lu Lu Lu Lu Lu Lu Lu P V V P P V V P P V V P P V V P P V V P P V V P P V V P P V V P P V V P P V V P P V V P P V V P P V V P P V V P P V V P P V V P P V V P P V V P P V V P P V V P", "substrate_atoms": 35, "positions_from_the_learned_potential_A": [[-8.75, 1.0, 7.35], [-10.5, 2.02, 9.98], [-8.75, 1.01, 12.69], [-10.39, 2.11, 15.43], [-8.66, 1.06, 18.3], [-5.25, 1.0, 7.35], [-7.0, 2.02, 9.98], [-5.25, 1.01, 12.69], [-6.99, 1.93, 15.35], [-5.21, 0.98, 18.04], [-7.0, 4.03, 7.35], [-8.75, -1.01, 9.98], [-7.0, 4.04, 12.69], [-8.87, -0.93, 15.43], [-7.02, 4.06, 17.85], [-1.75, 1.0, 7.35], [-3.5, 2.02, 9.98], [-1.75, 1.01, 12.69], [-3.51, 2.09, 15.39], [-1.81, 0.98, 18.0], [-3.5, 4.03, 7.35], [-5.25, -1.01, 9.98], [-3.5, 4.04, 12.69], [-5.2, -1.01, 15.35], [-3.51, 3.98, 18.22], [-10.5, -2.03, 7.35], [-0.0, 2.02, 9.98], [-10.5, -2.02, 12.69], [-0.02, 1.93, 15.34], [-10.62, -1.98, 18.31], [-0.0, 4.03, 7.35], [-1.75, 5.05, 9.98], [0.0, 4.04, 12.69], [-1.81, 5.05, 15.34], [-0.0, 4.06, 17.84], [-3.55, -0.46, 32.97], [-4.99, 1.05, 31.84], [-2.11, 1.06, 31.84], [-0.49, 5.6, 31.1], [-3.55, 1.06, 30.08], [-5.1, -0.46, 29.2], [-2.0, -0.46, 29.2], [-0.49, 4.09, 28.25], [-3.55, -0.46, 27.4], [-5.08, 1.06, 26.45], [-2.02, 1.06, 26.45], [-0.49, 5.6, 25.5], [-3.55, 1.06, 24.63], [-5.06, -0.48, 23.7], [-2.04, -0.48, 23.7], [-0.47, 4.09, 22.73], [-3.55, -0.5, 21.79], [-5.14, 1.06, 21.1], [-1.96, 1.06, 21.08], [-0.39, 5.69, 19.91], [-9.67, 2.57, 32.97], [-11.11, -1.98, 31.84], [-8.24, -1.98, 31.84], [-6.61, 2.57, 31.1], [-9.67, -1.97, 30.08], [-11.23, 2.57, 29.2], [-8.12, 2.57, 29.2], [-6.61, 1.06, 28.25], [-9.68, 2.57, 27.4], [-11.21, -1.97, 26.45], [-8.14, -1.97, 26.45], [-6.61, 2.57, 25.5], [-9.68, -1.97, 24.65], [-11.2, 2.56, 23.72], [-8.15, 2.58, 23.72], [-6.59, 1.06, 22.87], [-9.68, 2.57, 21.86], [-11.26, -1.97, 21.21], [-8.13, -1.99, 20.94], [-6.67, 2.46, 19.92], [-3.55, 2.57, 32.97], [-4.99, 4.09, 31.84], [-2.11, 4.09, 31.84], [-0.49, 2.57, 31.1], [-3.55, 4.09, 30.08], [-5.1, 2.57, 29.2], [-2.0, 2.57, 29.2], [-0.49, 1.06, 28.25], [-3.55, 2.57, 27.4], [-5.08, 4.09, 26.45], [-2.02, 4.09, 26.45], [-0.49, 2.57, 25.5], [-3.55, 4.09, 24.64], [-5.06, 2.6, 23.69], [-2.04, 2.59, 23.69], [-0.52, 1.06, 22.86], [-3.55, 2.63, 21.78], [-5.19, 4.1, 20.93], [-1.91, 4.1, 20.94], [-0.43, 2.47, 19.91], [-9.67, -0.46, 32.97], [-11.11, 1.05, 31.84], [-8.24, 1.06, 31.84], [-6.61, -0.46, 31.1], [-9.67, 1.06, 30.08], [-11.23, -0.46, 29.2], [-8.12, -0.46, 29.2], [-6.61, 4.09, 28.25], [-9.68, -0.46, 27.4], [-11.21, 1.06, 26.45], [-8.14, 1.06, 26.45], [-6.61, -0.46, 25.5], [-9.67, 1.06, 24.65], [-11.2, -0.45, 23.72], [-8.15, -0.47, 23.72], [-6.62, 4.09, 22.72], [-9.67, -0.46, 21.86], [-11.21, 1.05, 20.94], [-8.09, 1.06, 21.21], [-6.7, -0.36, 19.92]], "relaxed_positions_A": [[-8.75, 1.0, 7.35], [-10.5, 2.02, 9.98], [-8.75, 1.01, 12.69], [-10.42, 2.06, 15.42], [-8.64, 1.04, 18.34], [-5.25, 1.0, 7.35], [-7.0, 2.02, 9.98], [-5.25, 1.01, 12.69], [-7.0, 1.93, 15.36], [-5.26, 0.97, 18.09], [-7.0, 4.03, 7.35], [-8.75, -1.01, 9.98], [-7.0, 4.04, 12.69], [-8.84, -0.98, 15.42], [-7.02, 4.08, 17.89], [-1.75, 1.0, 7.35], [-3.5, 2.02, 9.98], [-1.75, 1.01, 12.69], [-3.51, 2.05, 15.43], [-1.77, 0.97, 18.07], [-3.5, 4.03, 7.35], [-5.25, -1.01, 9.98], [-3.5, 4.04, 12.69], [-5.21, -1.04, 15.36], [-3.52, 3.94, 18.46], [-10.5, -2.03, 7.35], [-0.0, 2.02, 9.98], [-10.5, -2.02, 12.69], [-0.01, 1.93, 15.36], [-10.65, -1.99, 18.36], [-0.0, 4.03, 7.35], [-1.75, 5.05, 9.98], [0.0, 4.04, 12.69], [-1.8, 5.02, 15.36], [-0.01, 4.08, 17.89], [-3.54, -0.45, 33.05], [-4.98, 1.06, 31.93], [-2.1, 1.06, 31.93], [-0.48, 5.61, 31.18], [-3.54, 1.06, 30.16], [-5.09, -0.45, 29.28], [-1.99, -0.45, 29.28], [-0.48, 4.09, 28.33], [-3.54, -0.45, 27.48], [-5.07, 1.06, 26.53], [-2.01, 1.06, 26.53], [-0.48, 5.61, 25.58], [-3.54, 1.07, 24.71], [-5.05, -0.47, 23.75], [-2.03, -0.47, 23.75], [-0.46, 4.09, 22.79], [-3.54, -0.52, 21.83], [-5.07, 1.07, 21.08], [-2.01, 1.07, 21.07], [-0.37, 5.69, 19.96], [-9.67, 2.58, 33.05], [-11.1, -1.97, 31.93], [-8.23, -1.97, 31.93], [-6.6, 2.58, 31.18], [-9.67, -1.97, 30.16], [-11.22, 2.58, 29.28], [-8.11, 2.58, 29.28], [-6.6, 1.06, 28.33], [-9.67, 2.58, 27.48], [-11.2, -1.97, 26.53], [-8.13, -1.97, 26.53], [-6.6, 2.58, 25.58], [-9.66, -1.97, 24.72], [-11.19, 2.58, 23.77], [-8.14, 2.58, 23.77], [-6.57, 1.06, 22.88], [-9.67, 2.59, 21.92], [-11.24, -1.95, 21.25], [-8.14, -1.97, 20.98], [-6.67, 2.48, 19.94], [-3.54, 2.58, 33.05], [-4.98, 4.09, 31.93], [-2.1, 4.09, 31.93], [-0.48, 2.58, 31.18], [-3.54, 4.09, 30.16], [-5.09, 2.58, 29.28], [-1.99, 2.58, 29.28], [-0.48, 1.06, 28.33], [-3.54, 2.58, 27.48], [-5.07, 4.1, 26.53], [-2.01, 4.09, 26.53], [-0.48, 2.58, 25.58], [-3.54, 4.1, 24.72], [-5.05, 2.6, 23.74], [-2.03, 2.61, 23.74], [-0.52, 1.06, 22.88], [-3.54, 2.67, 21.81], [-5.2, 4.11, 20.98], [-1.88, 4.11, 20.99], [-0.41, 2.49, 19.93], [-9.67, -0.45, 33.05], [-11.1, 1.06, 31.93], [-8.23, 1.06, 31.93], [-6.6, -0.45, 31.18], [-9.67, 1.06, 30.16], [-11.22, -0.45, 29.28], [-8.11, -0.45, 29.28], [-6.6, 4.09, 28.33], [-9.67, -0.45, 27.48], [-11.2, 1.06, 26.53], [-8.13, 1.06, 26.53], [-6.6, -0.45, 25.58], [-9.67, 1.06, 24.72], [-11.19, -0.45, 23.77], [-8.14, -0.45, 23.77], [-6.62, 4.09, 22.79], [-9.66, -0.45, 21.92], [-11.18, 1.05, 20.99], [-8.1, 1.08, 21.24], [-6.71, -0.36, 19.96]], "largest_force_eV_per_A": 0.027}, "run_times": ["structure search with the learned potential PET-MAD and D3 (115 atoms): 103 s on 16 vCPUs (Intel Xeon).", "r²SCAN+rVV10 relaxation of a slab in our DFT code, 2 runs (35 to 115 atoms): 131 to 2,285 s each on 16 vCPUs (Intel Xeon).", "r²SCAN+rVV10 single point of a slab in our DFT code, 2 runs (35 to 115 atoms): 165 to 1,670 s each on 16 vCPUs (Intel Xeon).", "r²SCAN+rVV10 relaxation of a slab in our DFT code (80 atoms): 112 s on 16 vCPUs (Intel Xeon).", "r²SCAN+rVV10 single point of a slab in our DFT code (80 atoms): 151 s on 16 vCPUs (Intel Xeon)."]}